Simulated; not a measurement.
{"formula": "Mg6MnO8", "space_group": "Fm-3m", "property": "altermagnetism and spin splitting", "method": {"name": "r²SCAN+U (U = 1.7 eV on Mn)", "program": "dft", "known_error": "Its classing of a given order agreed with a second analysis for all 137 antiferromagnets in our tests, so it is as sure as the calculated order and structure."}, "notes": ["These values belong to the calculated collinear order, which may well not be the real one, and another order would have others.", "In the calculated order, spins are opposed in half of the Mn–Mn pairs at 5.92 Å and in all at 8.37 Å. The real crystal's pattern can be another.", "The remaining notes are on the crystal's structure and ground state.", "In our tests on oxides, the gap in r²SCAN with a U missed measured ones by 0.5 eV on average, and was about as often too wide as too narrow.", "r²SCAN+U can choose the wrong magnetic order, or give one to a crystal that really has none."], "values": {"is_altermagnet": false, "largest_spin_moment_within_a_sphere_μB": 2.64}, "structure": {"cell": {"a": 8.367}, "sites": [["Mg", "24d", 0, 0.25, 0.25], ["Mn", "4a", 0, 0, 0], ["O", "8c", 0.25, 0.25, 0.25], ["O", "24e", 0.2287, 0, 0]], "relaxed_in": "r²SCAN+U (U = 1.7 eV on Mn)", "starting_structure": "a calculated one from the Open Quantum Materials Database"}, "ground_state": {"method": "r²SCAN+U", "program": "dft", "energy_above_hull_meV_per_atom": 0, "magnetic_order": "antiferromagnetic"}, "notes_on_the_results": {"notes": ["It isn't an altermagnet, since a translation takes one spin's atoms to the other's, which makes the two spins' bands the same at every k-point. None of the orders that were searched is one."]}}